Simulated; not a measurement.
{"formula": "Y3O2N", "space_group": "Pnma", "property": "electric field gradients and quadrupole couplings", "method": {"name": "r²SCAN", "program": "dft", "known_error": "In our tests on 74 crystals, 83 quadrupole couplings of various elements lay typically 10% from the measured ones, and within 25% four times in five, though small ones can be far off."}, "notes": ["The gradients are for atoms at rest. Vzz is the tensor's principal value of largest size. A coupling is the size of eQVzz/h, for the isotope's tabulated quadrupole moment Q (Stone, IAEA, INDC(NDS)-0833, 2021). A site's number counts its element's sites in the structure's order."], "caution": "Some of these results are doubtful; see the notes after them.", "structure": {"cell": {"a": 6.823, "b": 4.829, "c": 10.229}, "sites": [["Y", "4c", 0.1215, 0.25, 0.0806], ["Y", "4c", 0.1247, 0.25, 0.7508], ["Y", "4c", 0.1287, 0.25, 0.4193], ["O", "4c", 0.3752, 0.25, 0.2504], ["O", "4c", 0.3762, 0.25, 0.9168], ["N", "4c", 0.3725, 0.25, 0.5837]], "relaxed_in": "r²SCAN", "starting_structure": "a calculated one from the Alexandria database"}, "values": {"sites": {"Y1": {"Vzz_1e21_V_per_m2": -8.06, "asymmetry": 0.82}, "Y2": {"Vzz_1e21_V_per_m2": -10.6, "asymmetry": 0.0}, "Y3": {"Vzz_1e21_V_per_m2": -4.83, "asymmetry": 0.15}, "O1": {"Vzz_1e21_V_per_m2": 0.43, "asymmetry": 0.71, "isotope": "17O", "quadrupole_coupling_size_MHz": 0.268, "highest_NQR_line_MHz": 0.074}, "O2": {"Vzz_1e21_V_per_m2": -0.39, "asymmetry": 0.87, "isotope": "17O", "quadrupole_coupling_size_MHz": 0.241, "highest_NQR_line_MHz": 0.065}, "N": {"Vzz_1e21_V_per_m2": -0.11, "asymmetry": 0.6, "Vzz_axis": "towards a neighbouring Y", "isotope": "14N", "quadrupole_coupling_size_MHz": 0.052, "highest_NQR_line_MHz": 0.047}}}, "ground_state": {"method": "r²SCAN", "program": "dft", "energy_above_hull_meV_per_atom": 94, "magnetic_order": "none"}, "notes_on_the_results": {"notes": ["At N, a coarser mesh of k-points changes the gradient by 20%.", "By Löwdin's projections, N's p orbital along the axis of Vzz holds 1.42 electrons, and the two across it 1.42 each on average. These counts move charge from anions to cations, so they compare only between sites with like neighbours, and to about 0.03 electron. In our tests an imbalance of under 0.2 electron followed the gradient poorly.", "At Y1, Y2, Y3, O1 and O2, a coarser mesh of k-points may change the gradient by up to a quarter, or by 0.04 × 10²¹ V/m² where it is small.", "Where the asymmetry is near 1, Vzz's sign and axis say little."]}, "run_times": {"this_property": ["r²SCAN single point with electric field gradients, 2 runs (24 atoms): 18 s (280 k-points) and 20 s (560 k-points) on 16 vCPUs.", "r²SCAN single point (24 atoms, 288 k-points): 14 s on 16 vCPUs (AMD EPYC).", "Together these used 14 vCPU-minutes."]}}